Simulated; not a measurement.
{"material": "amorphous Tm₀.₈Al₀.₂O₁.₀₉N₀.₂₇ on GaN", "family": "amorphous insulators on GaN and silicon carbide", "design": {"channel": "GaN", "host": "Tm", "guest": "Al", "share": 0.2, "nitrogen": 0.2}, "what": "one periodic stack of amorphous Tm₀.₈Al₀.₂O₁.₀₉N₀.₂₇ and GaN(0001), with two interfaces", "formula": "Al9Ga120Tm37H18N134O57", "method": "Quenched from the melt with the learned potential PET-MAD, and partly relaxed in r²SCAN (our DFT code) with the channel's inner planes held. The barriers use this stack's line-up, HSE06 edges for the channel, and dielectric-dependent PBE0 edges for the vibrating glass. The channel is two mirrored halves, whose backs are capped with hydrogen and face each other across a gap.", "check_against_measurements": {"summary": "Barriers for holes were compared with 18 photoemission values from three groups, mostly of simple oxides on GaN. A change of insulator within one group's values was 0.63 eV off, against 1.03 eV for predicting no change, but among the metal oxides alone it was hardly better than predicting no change. Barriers for electrons failed the same check (1.6 eV off, no better than no change), and oxynitrides, the interface's own dipole and the other properties are unchecked.", "properties": {"barrier for holes": {"bar": "missed, with an error in a change of 0.63 eV, where 0.5 was allowed and predicting no change gives 1.03", "least_change_taken_as_resolved": "0.65 eV"}}, "failed": {"barrier for electrons": "an error in a change of 1.63 eV, against a bar of 0.50 and 1.60 for predicting no change"}}, "known_limit": "Against 12 measured cases on GaN and SiC, ten of this method's conduction edges were within about 0.8 eV, as often high as low. MgO's was about 3 eV too low, and that of an oxide of Al and Ti 1.5 eV too high. So a change in the barrier for electrons between insulators was no better than predicting none. Where our DFT code holds a lanthanide's 4f shell in the core, it uses pslibrary's PAW files with an added f projector. That projector was set by agreement with VASP, so a repeat in VASP isn't wholly independent.", "caveats": ["The learned potential treated Tm as Lu. DFT has Tm with its 4f shell in the core, so the edges leave out any 4f levels.", "By our own rule, a cell is partly crystallised if its cations' strongest Bragg peak is over half a perfect crystal's. Glassy ones have 0.15 to 0.4 of it, and some lie between.", "The hybrid's gaps of these glasses can miss those of real films by about 2 eV either way. Silica's is 9.9 eV against a measured 8.9 (Afanas'ev and Stesmans, 2000), and MgO's barriers on GaN are 2.3 eV for holes and 0.1 for electrons, against a measured 1.2 and 2.8 (Supardan and colleagues, 2019)."], "quench_ps": 13.8, "partly_crystallised": false, "strongest_bragg_peak_of_the_cations": 0.204, "barriers_ev": {"electrons": 1.408, "holes": -0.276}, "r2scan_gap_at_one_k_point_ev": 1.568, "largest_force_left_ev_angstrom": 0.102, "structure_from_learned_potential": {"lattice_angstrom": [[9.567, 5.524, 0.0], [-9.567, 5.524, 0.0], [0.0, 0.0, 45.642]], "sites_fractional": [["Ga", 0.0008, 0.5055, 0.6169], ["Ga", 0.1623, 0.8401, 0.6175], ["Ga", 0.9925, 0.995, 0.6144], ["Ga", 0.1692, 0.338, 0.6131], ["Ga", 0.329, 0.6679, 0.6144], ["Ga", 0.341, 0.1712, 0.6148], ["Ga", 0.4987, 0.5018, 0.6121], ["Ga", 0.6598, 0.8309, 0.616], ["Ga", 0.4984, 0.0006, 0.6144], ["Ga", 0.6656, 0.3351, 0.6169], ["Ga", 0.8274, 0.6636, 0.6157], ["Ga", 0.8329, 0.1701, 0.6058], ["N", 0.163, 0.6712, 0.6014], ["N", 0.3329, 0.0026, 0.6007], ["N", 0.1648, 0.1647, 0.6026], ["N", 0.332, 0.5037, 0.5997], ["N", 0.497, 0.8333, 0.6007], ["N", 0.5022, 0.3358, 0.5995], ["N", 0.6662, 0.6701, 0.6003], ["N", 0.8286, 0.9996, 0.6008], ["N", 0.6649, 0.1685, 0.6004], ["N", 0.8329, 0.4994, 0.6016], ["N", 0.9935, 0.8315, 0.6008], ["N", 0.0011, 0.3381, 0.6007], ["Ga", 0.166, 0.6678, 0.5586], ["Ga", 0.3324, 0.9997, 0.5581], ["Ga", 0.167, 0.1659, 0.5583], ["Ga", 0.3339, 0.5014, 0.5572], ["Ga", 0.4996, 0.833, 0.558], ["Ga", 0.5005, 0.3333, 0.5575], ["Ga", 0.6675, 0.6674, 0.5578], ["Ga", 0.8326, 0.9974, 0.557], ["Ga", 0.6638, 0.1671, 0.5569], ["Ga", 0.8333, 0.5, 0.5586], ["Ga", 0.9996, 0.8321, 0.5582], ["Ga", 0.0023, 0.3367, 0.5568], ["N", 0.0, 0.5, 0.5438], ["N", 0.1667, 0.8333, 0.5438], ["N", 0.0, 0.0, 0.5438], ["N", 0.1667, 0.3333, 0.5438], ["N", 0.3333, 0.6667, 0.5438], ["N", 0.3333, 0.1667, 0.5438], ["N", 0.5, 0.5, 0.5438], ["N", 0.6667, 0.8333, 0.5438], ["N", 0.5, 0.0, 0.5438], ["N", 0.6667, 0.3333, 0.5438], ["N", 0.8333, 0.6667, 0.5438], ["N", 0.8333, 0.1667, 0.5438], ["Ga", 0.0, 0.5, 0.5009], ["Ga", 0.1667, 0.8333, 0.5009], ["Ga", 0.0, 0.0, 0.5009], ["Ga", 0.1667, 0.3333, 0.5009], ["Ga", 0.3333, 0.6667, 0.5009], ["Ga", 0.3333, 0.1667, 0.5009], ["Ga", 0.5, 0.5, 0.5009], ["Ga", 0.6667, 0.8333, 0.5009], ["Ga", 0.5, 0.0, 0.5009], ["Ga", 0.6667, 0.3333, 0.5009], ["Ga", 0.8333, 0.6667, 0.5009], ["Ga", 0.8333, 0.1667, 0.5009], ["N", 0.1667, 0.6667, 0.4869], ["N", 0.3333, 1.0, 0.4869], ["N", 0.1667, 0.1667, 0.4869], ["N", 0.3333, 0.5, 0.4869], ["N", 0.5, 0.8333, 0.4869], ["N", 0.5, 0.3333, 0.4869], ["N", 0.6667, 0.6667, 0.4869], ["N", 0.8333, 1.0, 0.4869], ["N", 0.6667, 0.1667, 0.4869], ["N", 0.8333, 0.5, 0.4869], ["N", 0.0, 0.8333, 0.4869], ["N", 1.0, 0.3333, 0.4869], ["Ga", 0.1667, 0.6667, 0.444], ["Ga", 0.3333, 1.0, 0.444], ["Ga", 0.1667, 0.1667, 0.444], ["Ga", 0.3333, 0.5, 0.444], ["Ga", 0.5, 0.8333, 0.444], ["Ga", 0.5, 0.3333, 0.444], ["Ga", 0.6667, 0.6667, 0.444], ["Ga", 0.8333, 1.0, 0.444], ["Ga", 0.6667, 0.1667, 0.444], ["Ga", 0.8333, 0.5, 0.444], ["Ga", 0.0, 0.8333, 0.444], ["Ga", 1.0, 0.3333, 0.444], ["N", 0.0, 0.5, 0.43], ["N", 0.1667, 0.8333, 0.43], ["N", 0.0, 0.0, 0.43], ["N", 0.1667, 0.3333, 0.43], ["N", 0.3333, 0.6667, 0.43], ["N", 0.3333, 0.1667, 0.43], ["N", 0.5, 0.5, 0.43], ["N", 0.6667, 0.8333, 0.43], ["N", 0.5, 0.0, 0.43], ["N", 0.6667, 0.3333, 0.43], ["N", 0.8333, 0.6667, 0.43], ["N", 0.8333, 0.1667, 0.43], ["Ga", 0.0, 0.5, 0.3871], ["Ga", 0.1667, 0.8333, 0.3871], ["Ga", 0.0, 0.0, 0.3871], ["Ga", 0.1667, 0.3333, 0.3871], ["Ga", 0.3333, 0.6667, 0.3871], ["Ga", 0.3333, 0.1667, 0.3871], ["Ga", 0.5, 0.5, 0.3871], ["Ga", 0.6667, 0.8333, 0.3871], ["Ga", 0.5, 0.0, 0.3871], ["Ga", 0.6667, 0.3333, 0.3871], ["Ga", 0.8333, 0.6667, 0.3871], ["Ga", 0.8333, 0.1667, 0.3871], ["N", 0.1667, 0.6667, 0.3731], ["N", 0.3333, 1.0, 0.3731], ["N", 0.1667, 0.1667, 0.3731], ["N", 0.3333, 0.5, 0.3731], ["N", 0.5, 0.8333, 0.3731], ["N", 0.5, 0.3333, 0.3731], ["N", 0.6667, 0.6667, 0.3731], ["N", 0.8333, 1.0, 0.3731], ["N", 0.6667, 0.1667, 0.3731], ["N", 0.8333, 0.5, 0.3731], ["N", 0.0, 0.8333, 0.3731], ["N", 1.0, 0.3333, 0.3731], ["H", 0.3333, 1.0, 0.3507], ["H", 0.1667, 0.1667, 0.3507], ["H", 0.3333, 0.5, 0.3507], ["H", 0.5, 0.8333, 0.3507], ["H", 0.6667, 0.6667, 0.3507], ["H", 0.6667, 0.1667, 0.3507], ["H", 0.8333, 0.5, 0.3507], ["H", 0.0, 0.8333, 0.3507], ["H", 1.0, 0.3333, 0.3507], ["Ga", 0.004, 0.5083, 0.0008], ["Ga", 0.1759, 0.8443, 0.9979], ["Ga", 0.0064, 0.006, 0.0001], ["Ga", 0.1657, 0.3322, 0.002], ["Ga", 0.3387, 0.6735, 0.0079], ["Ga", 0.3369, 0.1685, 1.0], ["Ga", 0.5058, 0.5034, 0.0058], ["Ga", 0.6715, 0.8399, 0.9953], ["Ga", 0.5053, 0.0047, 0.0033], ["Ga", 0.674, 0.3447, 0.9977], ["Ga", 0.8445, 0.6753, 0.9977], ["Ga", 0.835, 0.1712, 0.9997], ["N", 0.1715, 0.6744, 0.0138], ["N", 0.3373, 0.0031, 0.0154], ["N", 0.1725, 0.1712, 0.0152], ["N", 0.3365, 0.5031, 0.0136], ["N", 0.5078, 0.8364, 0.0149], ["N", 0.5045, 0.337, 0.0143], ["N", 0.6729, 0.6727, 0.0123], ["N", 0.8355, 0.004, 0.0131], ["N", 0.6715, 0.1769, 0.0137], ["N", 0.8386, 0.508, 0.0137], ["N", 0.0087, 0.8391, 0.0136], ["N", 0.0014, 0.3394, 0.0145], ["Ga", 0.1651, 0.6681, 0.0577], ["Ga", 0.3327, 0.9998, 0.0574], ["Ga", 0.1671, 0.166, 0.0574], ["Ga", 0.3327, 0.4986, 0.0586], ["Ga", 0.5037, 0.8357, 0.058], ["Ga", 0.5006, 0.3317, 0.0575], ["Ga", 0.67, 0.6698, 0.0566], ["Ga", 0.8339, 0.0007, 0.0561], ["Ga", 0.6685, 0.1694, 0.0568], ["Ga", 0.8332, 0.5009, 0.0565], ["Ga", 0.0014, 0.8342, 0.0564], ["Ga", 0.9991, 0.3335, 0.0572], ["N", 0.0, 0.5, 0.0709], ["N", 0.1667, 0.8333, 0.0709], ["N", 0.0, 0.0, 0.0709], ["N", 0.1667, 0.3333, 0.0709], ["N", 0.3333, 0.6667, 0.0709], ["N", 0.3333, 0.1667, 0.0709], ["N", 0.5, 0.5, 0.0709], ["N", 0.6667, 0.8333, 0.0709], ["N", 0.5, 0.0, 0.0709], ["N", 0.6667, 0.3333, 0.0709], ["N", 0.8333, 0.6667, 0.0709], ["N", 0.8333, 0.1667, 0.0709], ["Ga", 0.0, 0.5, 0.1138], ["Ga", 0.1667, 0.8333, 0.1138], ["Ga", 0.0, 0.0, 0.1138], ["Ga", 0.1667, 0.3333, 0.1138], ["Ga", 0.3333, 0.6667, 0.1138], ["Ga", 0.3333, 0.1667, 0.1138], ["Ga", 0.5, 0.5, 0.1138], ["Ga", 0.6667, 0.8333, 0.1138], ["Ga", 0.5, 0.0, 0.1138], ["Ga", 0.6667, 0.3333, 0.1138], ["Ga", 0.8333, 0.6667, 0.1138], ["Ga", 0.8333, 0.1667, 0.1138], ["N", 0.1667, 0.6667, 0.1278], ["N", 0.3333, 1.0, 0.1278], ["N", 0.1667, 0.1667, 0.1278], ["N", 0.3333, 0.5, 0.1278], ["N", 0.5, 0.8333, 0.1278], ["N", 0.5, 0.3333, 0.1278], ["N", 0.6667, 0.6667, 0.1278], ["N", 0.8333, 1.0, 0.1278], ["N", 0.6667, 0.1667, 0.1278], ["N", 0.8333, 0.5, 0.1278], ["N", 0.0, 0.8333, 0.1278], ["N", 1.0, 0.3333, 0.1278], ["Ga", 0.1667, 0.6667, 0.1707], ["Ga", 0.3333, 1.0, 0.1707], ["Ga", 0.1667, 0.1667, 0.1707], ["Ga", 0.3333, 0.5, 0.1707], ["Ga", 0.5, 0.8333, 0.1707], ["Ga", 0.5, 0.3333, 0.1707], ["Ga", 0.6667, 0.6667, 0.1707], ["Ga", 0.8333, 1.0, 0.1707], ["Ga", 0.6667, 0.1667, 0.1707], ["Ga", 0.8333, 0.5, 0.1707], ["Ga", 0.0, 0.8333, 0.1707], ["Ga", 1.0, 0.3333, 0.1707], ["N", 0.0, 0.5, 0.1847], ["N", 0.1667, 0.8333, 0.1847], ["N", 0.0, 0.0, 0.1847], ["N", 0.1667, 0.3333, 0.1847], ["N", 0.3333, 0.6667, 0.1847], ["N", 0.3333, 0.1667, 0.1847], ["N", 0.5, 0.5, 0.1847], ["N", 0.6667, 0.8333, 0.1847], ["N", 0.5, 0.0, 0.1847], ["N", 0.6667, 0.3333, 0.1847], ["N", 0.8333, 0.6667, 0.1847], ["N", 0.8333, 0.1667, 0.1847], ["Ga", 0.0, 0.5, 0.2276], ["Ga", 0.1667, 0.8333, 0.2276], ["Ga", 0.0, 0.0, 0.2276], ["Ga", 0.1667, 0.3333, 0.2276], ["Ga", 0.3333, 0.6667, 0.2276], ["Ga", 0.3333, 0.1667, 0.2276], ["Ga", 0.5, 0.5, 0.2276], ["Ga", 0.6667, 0.8333, 0.2276], ["Ga", 0.5, 0.0, 0.2276], ["Ga", 0.6667, 0.3333, 0.2276], ["Ga", 0.8333, 0.6667, 0.2276], ["Ga", 0.8333, 0.1667, 0.2276], ["N", 0.1667, 0.6667, 0.2416], ["N", 0.3333, 1.0, 0.2416], ["N", 0.1667, 0.1667, 0.2416], ["N", 0.3333, 0.5, 0.2416], ["N", 0.5, 0.8333, 0.2416], ["N", 0.5, 0.3333, 0.2416], ["N", 0.6667, 0.6667, 0.2416], ["N", 0.8333, 1.0, 0.2416], ["N", 0.6667, 0.1667, 0.2416], ["N", 0.8333, 0.5, 0.2416], ["N", 0.0, 0.8333, 0.2416], ["N", 1.0, 0.3333, 0.2416], ["H", 0.3333, 1.0, 0.264], ["H", 0.1667, 0.1667, 0.264], ["H", 0.3333, 0.5, 0.264], ["H", 0.5, 0.8333, 0.264], ["H", 0.6667, 0.6667, 0.264], ["H", 0.6667, 0.1667, 0.264], ["H", 0.8333, 0.5, 0.264], ["H", 0.0, 0.8333, 0.264], ["H", 1.0, 0.3333, 0.264], ["N", 0.9993, 0.736, 0.777], ["Tm", 0.8006, 0.9863, 0.6864], ["N", 0.4374, 0.0912, 0.8473], ["O", 0.227, 0.0853, 0.8961], ["O", 0.4011, 0.5641, 0.7693], ["O", 0.2728, 0.8436, 0.8891], ["O", 0.5611, 0.8937, 0.7749], ["O", 0.8208, 0.6517, 0.6564], ["N", 0.9979, 0.1827, 0.7055], ["O", 0.0052, 0.4918, 0.6578], ["O", 0.9631, 0.5302, 0.8277], ["N", 0.8093, 0.2033, 0.8737], ["O", 0.9224, 0.9557, 0.7814], ["Tm", 0.1888, 0.1782, 0.9362], ["Tm", 0.2953, 0.023, 0.7365], ["Tm", 0.1158, 0.7161, 0.8557], ["O", 0.6229, 0.4005, 0.8334], ["O", 0.5016, 0.9997, 0.6547], ["Tm", 0.1063, 0.931, 0.8004], ["O", 0.0682, 0.4749, 0.7258], ["O", 0.108, 0.2729, 0.8699], ["Tm", 0.1656, 0.6887, 0.9269], ["O", 0.1704, 0.2406, 0.7612], ["O", 0.5056, 0.9951, 0.9636], ["Tm", 0.1774, 0.4938, 0.6816], ["Tm", 0.0324, 0.1736, 0.7974], ["Tm", 0.3692, 0.4043, 0.7354], ["Tm", 0.0022, 0.3927, 0.853], ["Tm", 0.6074, 0.1501, 0.6881], ["N", 0.3452, 0.1553, 0.9597], ["O", 0.78, 0.8115, 0.7074], ["Tm", 0.6219, 0.5624, 0.8633], ["Al", 0.5252, 0.542, 0.7884], ["O", 0.4764, 0.5625, 0.8235], ["Al", 0.0941, 0.1335, 0.7309], ["O", 0.2053, 0.6292, 0.7738], ["O", 0.8825, 0.0324, 0.8364], ["Tm", 0.2918, 0.5796, 0.8124], ["O", 0.0648, 0.9585, 0.727], ["Tm", 0.1642, 0.167, 0.6712], ["N", 0.3895, 0.4138, 0.9261], ["Tm", 0.6692, 0.0988, 0.7536], ["O", 0.8394, 0.2026, 0.9586], ["Al", 0.957, 0.2059, 0.8942], ["O", 0.5075, 0.1453, 0.7282], ["N", 0.6542, 0.3277, 0.6578], ["Tm", 0.822, 0.5882, 0.8071], ["Tm", 0.4738, 0.9703, 0.8115], ["O", 0.2224, 0.8547, 0.9573], ["Tm", 0.9907, 0.4485, 0.7809], ["O", 0.6567, 0.4129, 0.8939], ["Tm", 0.4283, 0.7826, 0.8721], ["Tm", 0.8365, 0.4829, 0.6825], ["O", 0.8082, 0.4533, 0.7725], ["Tm", 0.6401, 0.3588, 0.7436], ["O", 0.5015, 0.4979, 0.6521], ["O", 0.6579, 0.8298, 0.656], ["O", 0.0885, 0.3806, 0.8123], ["O", 0.0231, 0.5135, 0.9597], ["Al", 0.004, 0.3494, 0.95], ["Tm", 0.3225, 0.841, 0.6749], ["O", 0.4883, 0.3789, 0.773], ["O", 0.362, 0.2094, 0.6555], ["Tm", 0.0897, 0.6801, 0.7405], ["Tm", 0.6346, 0.2484, 0.8669], ["O", 0.7746, 0.7183, 0.837], ["Al", 0.5153, 0.3626, 0.6701], ["O", 0.3866, 0.5864, 0.7096], ["O", 0.0793, 0.8759, 0.8444], ["O", 0.1753, 0.3442, 0.6537], ["O", 0.3103, 0.0185, 0.7829], ["Tm", 0.8694, 0.7867, 0.7486], ["N", 0.1616, 0.8679, 0.658], ["Tm", 0.5869, 0.6486, 0.6855], ["O", 0.2051, 0.5638, 0.8615], ["Tm", 0.8194, 0.5524, 0.9245], ["O", 0.1353, 0.3178, 0.9625], ["O", 0.8992, 0.2332, 0.7635], ["N", 0.6686, 0.8459, 0.9546], ["O", 0.0232, 0.0137, 0.9604], ["Tm", 0.6613, 0.0342, 0.9322], ["Al", 0.9375, 0.2925, 0.7243], ["Tm", 0.5104, 0.3089, 0.9298], ["O", 0.8783, 0.703, 0.9584], ["O", 0.5881, 0.1718, 0.7878], ["Al", 0.3482, 0.0314, 0.8833], ["O", 0.6465, 0.9972, 0.7114], ["Al", 0.3768, 0.0185, 0.9457], ["O", 0.6965, 0.6684, 0.7792], ["Tm", 0.4002, 0.7336, 0.7456], ["O", 0.9713, 0.9946, 0.656], ["N", 0.2879, 0.8304, 0.7223], ["Tm", 0.9755, 0.8197, 0.6809], ["Tm", 0.4327, 0.2235, 0.8102], ["O", 0.6093, 0.9164, 0.839], ["O", 0.9239, 0.6609, 0.7138], ["O", 0.2652, 0.1999, 0.713], ["Tm", 0.8558, 0.8673, 0.9334], ["O", 0.9974, 0.6174, 0.8963], ["N", 0.4902, 0.1054, 0.9118], ["Tm", 0.072, 0.0545, 0.8629], ["O", 0.0408, 0.3689, 0.9128], ["O", 0.6205, 0.9054, 0.8949], ["Al", 0.7531, 0.0104, 0.8663], ["O", 0.3119, 0.6643, 0.6551], ["Tm", 0.7327, 0.8508, 0.8107], ["Tm", 0.5299, 0.6551, 0.9256], ["O", 0.1879, 0.1459, 0.8199], ["N", 0.7817, 0.3037, 0.7147], ["O", 0.4736, 0.616, 0.8794], ["N", 0.5634, 0.4458, 0.7081], ["O", 0.3325, 0.6573, 0.9196], ["N", 0.9116, 0.0286, 0.8996], ["Tm", 0.266, 0.4575, 0.8946], ["O", 0.3176, 0.7747, 0.8293], ["O", 0.6832, 0.3938, 0.9585], ["O", 0.7245, 0.6717, 0.9086]]}, "structure_after_r2scan": {"lattice_angstrom": [[9.567, 5.524, 0.0], [-9.567, 5.524, 0.0], [0.0, 0.0, 45.642]], "sites_fractional": [["Ga", 0.9996, 0.5017, 0.6163], ["Ga", 0.163, 0.8376, 0.6186], ["Ga", 0.9901, 0.9906, 0.6147], ["Ga", 0.1686, 0.334, 0.6133], ["Ga", 0.3283, 0.6648, 0.6149], ["Ga", 0.3402, 0.1687, 0.615], ["Ga", 0.4988, 0.4995, 0.6122], ["Ga", 0.6578, 0.8261, 0.6158], ["Ga", 0.4972, 0.9968, 0.6143], ["Ga", 0.6645, 0.3325, 0.6171], ["Ga", 0.828, 0.6598, 0.616], ["Ga", 0.8322, 0.1675, 0.6063], ["N", 0.1631, 0.6687, 0.6015], ["N", 0.3323, 0.0003, 0.6008], ["N", 0.1634, 0.1609, 0.6023], ["N", 0.3314, 0.5008, 0.5998], ["N", 0.4957, 0.8296, 0.6004], ["N", 0.5009, 0.3333, 0.5995], ["N", 0.6669, 0.6668, 0.6002], ["N", 0.8272, 0.9965, 0.6007], ["N", 0.6642, 0.1657, 0.6004], ["N", 0.8321, 0.496, 0.6012], ["N", 0.994, 0.8288, 0.6011], ["N", 0.001, 0.3347, 0.6003], ["Ga", 0.1662, 0.6679, 0.5589], ["Ga", 0.3321, 0.9994, 0.5585], ["Ga", 0.1668, 0.1653, 0.5586], ["Ga", 0.3338, 0.5013, 0.5575], ["Ga", 0.4992, 0.8324, 0.5581], ["Ga", 0.5003, 0.333, 0.5576], ["Ga", 0.6678, 0.6669, 0.558], ["Ga", 0.8324, 0.9972, 0.5572], ["Ga", 0.6638, 0.167, 0.5573], ["Ga", 0.8331, 0.4996, 0.5587], ["Ga", 0.9997, 0.8316, 0.5586], ["Ga", 0.0022, 0.3363, 0.557], ["N", 0.0, 0.5, 0.5438], ["N", 0.1667, 0.8333, 0.5438], ["N", 0.0, 0.0, 0.5438], ["N", 0.1667, 0.3333, 0.5438], ["N", 0.3333, 0.6667, 0.5438], ["N", 0.3333, 0.1667, 0.5438], ["N", 0.5, 0.5, 0.5438], ["N", 0.6667, 0.8333, 0.5438], ["N", 0.5, 0.0, 0.5438], ["N", 0.6667, 0.3333, 0.5438], ["N", 0.8333, 0.6667, 0.5438], ["N", 0.8333, 0.1667, 0.5438], ["Ga", 0.0, 0.5, 0.5009], ["Ga", 0.1667, 0.8333, 0.5009], ["Ga", 0.0, 0.0, 0.5009], ["Ga", 0.1667, 0.3333, 0.5009], ["Ga", 0.3333, 0.6667, 0.5009], ["Ga", 0.3333, 0.1667, 0.5009], ["Ga", 0.5, 0.5, 0.5009], ["Ga", 0.6667, 0.8333, 0.5009], ["Ga", 0.5, 0.0, 0.5009], ["Ga", 0.6667, 0.3333, 0.5009], ["Ga", 0.8333, 0.6667, 0.5009], ["Ga", 0.8333, 0.1667, 0.5009], ["N", 0.1667, 0.6667, 0.4869], ["N", 0.3333, 1.0, 0.4869], ["N", 0.1667, 0.1667, 0.4869], ["N", 0.3333, 0.5, 0.4869], ["N", 0.5, 0.8333, 0.4869], ["N", 0.5, 0.3333, 0.4869], ["N", 0.6667, 0.6667, 0.4869], ["N", 0.8333, 1.0, 0.4869], ["N", 0.6667, 0.1667, 0.4869], ["N", 0.8333, 0.5, 0.4869], ["N", 0.0, 0.8333, 0.4869], ["N", 1.0, 0.3333, 0.4869], ["Ga", 0.1667, 0.6667, 0.444], ["Ga", 0.3333, 1.0, 0.444], ["Ga", 0.1667, 0.1667, 0.444], ["Ga", 0.3333, 0.5, 0.444], ["Ga", 0.5, 0.8333, 0.444], ["Ga", 0.5, 0.3333, 0.444], ["Ga", 0.6667, 0.6667, 0.444], ["Ga", 0.8333, 1.0, 0.444], ["Ga", 0.6667, 0.1667, 0.444], ["Ga", 0.8333, 0.5, 0.444], ["Ga", 0.0, 0.8333, 0.444], ["Ga", 1.0, 0.3333, 0.444], ["N", 0.0, 0.5, 0.43], ["N", 0.1667, 0.8333, 0.43], ["N", 0.0, 0.0, 0.43], ["N", 0.1667, 0.3333, 0.43], ["N", 0.3333, 0.6667, 0.43], ["N", 0.3333, 0.1667, 0.43], ["N", 0.5, 0.5, 0.43], ["N", 0.6667, 0.8333, 0.43], ["N", 0.5, 0.0, 0.43], ["N", 0.6667, 0.3333, 0.43], ["N", 0.8333, 0.6667, 0.43], ["N", 0.8333, 0.1667, 0.43], ["Ga", 0.0, 0.5, 0.3871], ["Ga", 0.1667, 0.8333, 0.3871], ["Ga", 0.0, 0.0, 0.3871], ["Ga", 0.1667, 0.3333, 0.3871], ["Ga", 0.3333, 0.6667, 0.3871], ["Ga", 0.3333, 0.1667, 0.3871], ["Ga", 0.5, 0.5, 0.3871], ["Ga", 0.6667, 0.8333, 0.3871], ["Ga", 0.5, 0.0, 0.3871], ["Ga", 0.6667, 0.3333, 0.3871], ["Ga", 0.8333, 0.6667, 0.3871], ["Ga", 0.8333, 0.1667, 0.3871], ["N", 0.1667, 0.6667, 0.3731], ["N", 0.3333, 1.0, 0.3731], ["N", 0.1667, 0.1667, 0.3731], ["N", 0.3333, 0.5, 0.3731], ["N", 0.5, 0.8333, 0.3731], ["N", 0.5, 0.3333, 0.3731], ["N", 0.6667, 0.6667, 0.3731], ["N", 0.8333, 1.0, 0.3731], ["N", 0.6667, 0.1667, 0.3731], ["N", 0.8333, 0.5, 0.3731], ["N", 0.0, 0.8333, 0.3731], ["N", 1.0, 0.3333, 0.3731], ["H", 0.3333, 1.0, 0.3507], ["H", 0.1667, 0.1667, 0.3507], ["H", 0.3333, 0.5, 0.3507], ["H", 0.5, 0.8333, 0.3507], ["H", 0.6667, 0.6667, 0.3507], ["H", 0.6667, 0.1667, 0.3507], ["H", 0.8333, 0.5, 0.3507], ["H", 0.0, 0.8333, 0.3507], ["H", 1.0, 0.3333, 0.3507], ["Ga", 0.0019, 0.5049, 0.0009], ["Ga", 0.1736, 0.8404, 0.9979], ["Ga", 0.0035, 0.9999, 0.0025], ["Ga", 0.1641, 0.3289, 0.0011], ["Ga", 0.3372, 0.6703, 0.007], ["Ga", 0.3357, 0.1632, 0.9995], ["Ga", 0.4978, 0.496, 0.9972], ["Ga", 0.6707, 0.8365, 0.9958], ["Ga", 0.5038, 0.0008, 0.0036], ["Ga", 0.6706, 0.3397, 0.9975], ["Ga", 0.8413, 0.6703, 0.9978], ["Ga", 0.8319, 0.1669, 0.0001], ["N", 0.1697, 0.6708, 0.0139], ["N", 0.3354, 0.9983, 0.0156], ["N", 0.1717, 0.1689, 0.0152], ["N", 0.334, 0.4994, 0.0129], ["N", 0.506, 0.8327, 0.0152], ["N", 0.502, 0.3357, 0.013], ["N", 0.6675, 0.6647, 0.0112], ["N", 0.8344, 0.0018, 0.014], ["N", 0.6695, 0.1734, 0.0142], ["N", 0.836, 0.5029, 0.0137], ["N", 0.0059, 0.8321, 0.0146], ["N", 0.0, 0.3359, 0.0144], ["Ga", 0.1653, 0.6679, 0.0573], ["Ga", 0.3324, 0.9996, 0.0573], ["Ga", 0.1677, 0.1665, 0.0572], ["Ga", 0.334, 0.4982, 0.0573], ["Ga", 0.503, 0.8347, 0.0578], ["Ga", 0.5005, 0.3336, 0.056], ["Ga", 0.6671, 0.6666, 0.0551], ["Ga", 0.8329, 0.0001, 0.0565], ["Ga", 0.668, 0.1692, 0.0567], ["Ga", 0.8327, 0.5004, 0.0563], ["Ga", 0.0008, 0.8323, 0.0567], ["Ga", 0.9992, 0.3332, 0.0569], ["N", 0.0, 0.5, 0.0709], ["N", 0.1667, 0.8333, 0.0709], ["N", 0.0, 0.0, 0.0709], ["N", 0.1667, 0.3333, 0.0709], ["N", 0.3333, 0.6667, 0.0709], ["N", 0.3333, 0.1667, 0.0709], ["N", 0.5, 0.5, 0.0709], ["N", 0.6667, 0.8333, 0.0709], ["N", 0.5, 0.0, 0.0709], ["N", 0.6667, 0.3333, 0.0709], ["N", 0.8333, 0.6667, 0.0709], ["N", 0.8333, 0.1667, 0.0709], ["Ga", 0.0, 0.5, 0.1138], ["Ga", 0.1667, 0.8333, 0.1138], ["Ga", 0.0, 0.0, 0.1138], ["Ga", 0.1667, 0.3333, 0.1138], ["Ga", 0.3333, 0.6667, 0.1138], ["Ga", 0.3333, 0.1667, 0.1138], ["Ga", 0.5, 0.5, 0.1138], ["Ga", 0.6667, 0.8333, 0.1138], ["Ga", 0.5, 0.0, 0.1138], ["Ga", 0.6667, 0.3333, 0.1138], ["Ga", 0.8333, 0.6667, 0.1138], ["Ga", 0.8333, 0.1667, 0.1138], ["N", 0.1667, 0.6667, 0.1278], ["N", 0.3333, 1.0, 0.1278], ["N", 0.1667, 0.1667, 0.1278], ["N", 0.3333, 0.5, 0.1278], ["N", 0.5, 0.8333, 0.1278], ["N", 0.5, 0.3333, 0.1278], ["N", 0.6667, 0.6667, 0.1278], ["N", 0.8333, 1.0, 0.1278], ["N", 0.6667, 0.1667, 0.1278], ["N", 0.8333, 0.5, 0.1278], ["N", 0.0, 0.8333, 0.1278], ["N", 1.0, 0.3333, 0.1278], ["Ga", 0.1667, 0.6667, 0.1707], ["Ga", 0.3333, 1.0, 0.1707], ["Ga", 0.1667, 0.1667, 0.1707], ["Ga", 0.3333, 0.5, 0.1707], ["Ga", 0.5, 0.8333, 0.1707], ["Ga", 0.5, 0.3333, 0.1707], ["Ga", 0.6667, 0.6667, 0.1707], ["Ga", 0.8333, 1.0, 0.1707], ["Ga", 0.6667, 0.1667, 0.1707], ["Ga", 0.8333, 0.5, 0.1707], ["Ga", 0.0, 0.8333, 0.1707], ["Ga", 1.0, 0.3333, 0.1707], ["N", 0.0, 0.5, 0.1847], ["N", 0.1667, 0.8333, 0.1847], ["N", 0.0, 0.0, 0.1847], ["N", 0.1667, 0.3333, 0.1847], ["N", 0.3333, 0.6667, 0.1847], ["N", 0.3333, 0.1667, 0.1847], ["N", 0.5, 0.5, 0.1847], ["N", 0.6667, 0.8333, 0.1847], ["N", 0.5, 0.0, 0.1847], ["N", 0.6667, 0.3333, 0.1847], ["N", 0.8333, 0.6667, 0.1847], ["N", 0.8333, 0.1667, 0.1847], ["Ga", 0.0, 0.5, 0.2276], ["Ga", 0.1667, 0.8333, 0.2276], ["Ga", 0.0, 0.0, 0.2276], ["Ga", 0.1667, 0.3333, 0.2276], ["Ga", 0.3333, 0.6667, 0.2276], ["Ga", 0.3333, 0.1667, 0.2276], ["Ga", 0.5, 0.5, 0.2276], ["Ga", 0.6667, 0.8333, 0.2276], ["Ga", 0.5, 0.0, 0.2276], ["Ga", 0.6667, 0.3333, 0.2276], ["Ga", 0.8333, 0.6667, 0.2276], ["Ga", 0.8333, 0.1667, 0.2276], ["N", 0.1667, 0.6667, 0.2416], ["N", 0.3333, 1.0, 0.2416], ["N", 0.1667, 0.1667, 0.2416], ["N", 0.3333, 0.5, 0.2416], ["N", 0.5, 0.8333, 0.2416], ["N", 0.5, 0.3333, 0.2416], ["N", 0.6667, 0.6667, 0.2416], ["N", 0.8333, 1.0, 0.2416], ["N", 0.6667, 0.1667, 0.2416], ["N", 0.8333, 0.5, 0.2416], ["N", 0.0, 0.8333, 0.2416], ["N", 1.0, 0.3333, 0.2416], ["H", 0.3333, 1.0, 0.264], ["H", 0.1667, 0.1667, 0.264], ["H", 0.3333, 0.5, 0.264], ["H", 0.5, 0.8333, 0.264], ["H", 0.6667, 0.6667, 0.264], ["H", 0.6667, 0.1667, 0.264], ["H", 0.8333, 0.5, 0.264], ["H", 0.0, 0.8333, 0.264], ["H", 1.0, 0.3333, 0.264], ["N", 0.9841, 0.7294, 0.7788], ["Tm", 0.786, 0.976, 0.6864], ["N", 0.4308, 0.0776, 0.8477], ["O", 0.2515, 0.1054, 0.8962], ["O", 0.3827, 0.5447, 0.7715], ["O", 0.2608, 0.8336, 0.8897], ["O", 0.5446, 0.8745, 0.7752], ["O", 0.8253, 0.6434, 0.6561], ["N", 0.9851, 0.1706, 0.7058], ["O", 0.0001, 0.4815, 0.6567], ["O", 0.9489, 0.5179, 0.8303], ["N", 0.8017, 0.1833, 0.8777], ["O", 0.9055, 0.9453, 0.783], ["Tm", 0.1626, 0.1485, 0.9377], ["Tm", 0.2766, 0.004, 0.7384], ["Tm", 0.1106, 0.7114, 0.8551], ["O", 0.613, 0.3849, 0.8339], ["O", 0.5006, 0.9908, 0.654], ["Tm", 0.0915, 0.9224, 0.8019], ["O", 0.0527, 0.4629, 0.7221], ["O", 0.1101, 0.2726, 0.8723], ["Tm", 0.158, 0.677, 0.9266], ["O", 0.155, 0.2257, 0.7622], ["O", 0.5073, 0.9888, 0.9643], ["Tm", 0.1688, 0.4819, 0.6817], ["Tm", 0.0201, 0.1636, 0.7994], ["Tm", 0.3559, 0.3882, 0.7366], ["Tm", 0.9957, 0.3991, 0.8613], ["Tm", 0.5894, 0.1413, 0.6887], ["N", 0.3361, 0.1367, 0.9597], ["O", 0.7664, 0.8014, 0.7075], ["Tm", 0.612, 0.5479, 0.8641], ["Al", 0.5107, 0.5259, 0.7896], ["O", 0.4624, 0.5381, 0.8251], ["Al", 0.08, 0.1216, 0.7315], ["O", 0.1768, 0.5935, 0.776], ["O", 0.8731, 0.0142, 0.8401], ["Tm", 0.2743, 0.5533, 0.8152], ["O", 0.0485, 0.9466, 0.7277], ["Tm", 0.1572, 0.1561, 0.6719], ["N", 0.4069, 0.4358, 0.9361], ["Tm", 0.6546, 0.0792, 0.7532], ["O", 0.8323, 0.1957, 0.9593], ["Al", 0.9582, 0.1926, 0.8959], ["O", 0.4889, 0.1285, 0.7292], ["N", 0.6505, 0.323, 0.6577], ["Tm", 0.809, 0.5755, 0.8078], ["Tm", 0.4563, 0.9535, 0.811], ["O", 0.2217, 0.8419, 0.9579], ["Tm", 0.9689, 0.4243, 0.7863], ["O", 0.6419, 0.3977, 0.8943], ["Tm", 0.4194, 0.7691, 0.8733], ["Tm", 0.8357, 0.472, 0.6833], ["O", 0.802, 0.4475, 0.7721], ["Tm", 0.629, 0.3448, 0.7442], ["O", 0.5003, 0.4943, 0.6519], ["O", 0.6511, 0.8176, 0.6554], ["O", 0.0675, 0.362, 0.8183], ["O", 0.0199, 0.506, 0.9599], ["Al", 0.9951, 0.3405, 0.9502], ["Tm", 0.325, 0.8326, 0.6771], ["O", 0.4764, 0.3651, 0.7736], ["O", 0.358, 0.2049, 0.6555], ["Tm", 0.0648, 0.6542, 0.7431], ["Tm", 0.6273, 0.2356, 0.8673], ["O", 0.7619, 0.7031, 0.8374], ["Al", 0.5116, 0.3583, 0.6701], ["O", 0.373, 0.5731, 0.7111], ["O", 0.0746, 0.8731, 0.8465], ["O", 0.1697, 0.3335, 0.6535], ["O", 0.2975, 0.0041, 0.7849], ["Tm", 0.8537, 0.775, 0.7492], ["N", 0.1624, 0.8601, 0.6592], ["Tm", 0.572, 0.6387, 0.6868], ["O", 0.2075, 0.5597, 0.8657], ["Tm", 0.8102, 0.5365, 0.924], ["O", 0.124, 0.3029, 0.9618], ["O", 0.8882, 0.2203, 0.7644], ["N", 0.6734, 0.848, 0.9554], ["O", 0.019, 0.9881, 0.9637], ["Tm", 0.6595, 0.032, 0.9312], ["Al", 0.9267, 0.2814, 0.7251], ["Tm", 0.4964, 0.2961, 0.9308], ["O", 0.8776, 0.6881, 0.9583], ["O", 0.5781, 0.1561, 0.7876], ["Al", 0.3484, 0.0227, 0.8842], ["O", 0.6196, 0.9755, 0.71], ["Al", 0.3764, 0.0057, 0.9463], ["O", 0.6799, 0.6552, 0.7802], ["Tm", 0.3783, 0.7113, 0.7477], ["O", 0.9641, 0.9844, 0.6558], ["N", 0.2656, 0.8083, 0.7245], ["Tm", 0.9704, 0.8106, 0.6821], ["Tm", 0.421, 0.2119, 0.8111], ["O", 0.5954, 0.9053, 0.8388], ["O", 0.9071, 0.648, 0.715], ["O", 0.2515, 0.186, 0.714], ["Tm", 0.8557, 0.8557, 0.9345], ["O", 0.9867, 0.5887, 0.8945], ["N", 0.4901, 0.0872, 0.9121], ["Tm", 0.0843, 0.0595, 0.8648], ["O", 0.0307, 0.3634, 0.913], ["O", 0.6287, 0.8902, 0.8949], ["Al", 0.7359, 0.9999, 0.8646], ["O", 0.3103, 0.6564, 0.6554], ["Tm", 0.7207, 0.8362, 0.8115], ["Tm", 0.5366, 0.6624, 0.9269], ["O", 0.1831, 0.1426, 0.8207], ["N", 0.767, 0.284, 0.7152], ["O", 0.4639, 0.5995, 0.8812], ["N", 0.5494, 0.4332, 0.7083], ["O", 0.3331, 0.6579, 0.921], ["N", 0.9627, 0.0429, 0.9075], ["Tm", 0.2657, 0.4498, 0.8996], ["O", 0.3051, 0.7555, 0.8298], ["O", 0.6778, 0.3768, 0.9578], ["O", 0.725, 0.6638, 0.9083]]}, "definitions": "The barrier for holes is the channel's valence edge less the insulator's, and that for electrons is the insulator's conduction edge less the channel's. By our own rule, the glass's valence edge passes over one filled level for every 20 anions, which in oxides usually puts it 0.2 to 0.7 eV under the highest, and with nitrogen can put it further. Its conduction edge passes over up to as many empty levels that are spread over fewer than ten atoms.", "run_times": ["r²SCAN and HSE06 on the channel's crystal in our DFT code (4 atoms): 11 s on 16 vCPUs (Intel Xeon).", "melt, quench and vibrations of the glass with PET-MAD, 6 runs (104 atoms): 1,090 to 2,278 s each on 4 vCPUs (AMD EPYC, Intel Xeon).", "r²SCAN relaxation of the glass in our DFT code, 6 runs (104 atoms): 208 to 635 s each on 16 vCPUs (Intel Xeon).", "levels of the glass in our DFT code, once with HSE06 and twice with dielectric-dependent PBE0, 6 runs (104 atoms): 321 to 782 s each on 16 vCPUs (Intel Xeon).", "melt and quench of the insulator on the channel with PET-MAD, 10 runs (285 atoms): 879 to 3,126 s each on 16 vCPUs (AMD EPYC, Intel Xeon).", "r²SCAN relaxation of the stack in our DFT code, 10 runs (375 atoms): 431 to 1,145 s each on 16 vCPUs (Intel Xeon)."]}